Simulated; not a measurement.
{"formula": "WPt6Ag", "space_group": "P4/mmm", "property": "relaxed structure and formation energy", "method": {"name": "r²SCAN", "program": "our DFT code", "known_error": "On alloys and other crystals with few anions or none in our tests, it missed measured formation enthalpies by 0.05 eV per atom and volumes by 1.5% on average. Its competing phases and elements may have used any of our builds. Put on one zero, their energies agreed within 0.13 meV per atom in nine of ten, but about one magnetic run in fifty ended in another state."}, "notes": ["A learned potential took the relaxation's first steps, and DFT finished it. No distortion of lower symmetry was looked for, except any that an order of spins or orbitals brings, so the crystal may be unstable against one.", "The values with spin–orbit coupling rest on a further run, with no atom moved. All the others leave it out. In our tests on six compounds, our DFT code and VASP differed by 0.01 eV per atom on average in the coupling's effect on the formation energy.", "The hull is built from a list of measured and predicted phases of these elements, in the same method. Most of those were relaxed by a learned potential and then loosely by DFT, which in a few left the potential's cell as it was.", "In our tests the cohesive energies of 22 transition metals missed by 0.4 eV per atom on average, and a compound carries its elements' errors in proportion.", "The states at the Fermi level are averaged over about 0.1 eV.", "A label such as Pt1 counts that element's sites, in the structure's order.", "The formation energy is relative to bcc W, fcc Pt and fcc Ag.", "Our list of phases has no other structure of this formula, so none was compared."], "values": {"formation_energy_eV_per_atom": -0.195, "energy_above_hull_meV_per_atom": 13, "cohesive_energy_eV_per_atom": 5.81, "band_gap_eV": 0.0, "states_at_fermi_level_per_eV_per_atom": 0.62, "unenhanced_sommerfeld_coefficient_mJ_per_K2_per_mol_of_atoms": 1.47, "density_g_per_cm3": 19.66, "volume_Å3_per_atom": 15.44, "magnetic_order": "none", "formation_energy_with_spin_orbit_eV_per_atom": -0.173, "band_gap_with_spin_orbit_eV": 0.0, "states_at_fermi_level_with_spin_orbit_per_eV_per_atom": 0.6, "dimensions_of_bonding": 3, "is_polar": false, "nearest_neighbours_Å": {"Pt–Pt": 2.73, "W–Pt": 2.73, "Pt–Ag": 2.81}, "neighbours": {"W": "12 Pt (8 at 2.73 and 4 at 2.81 Å) [cuboctahedron]", "Pt1": "8 Pt at 2.73 Å and 4 W at 2.81 Å [cuboctahedron]", "Pt2": "4 Ag at 2.81 Å and 8 Pt at 2.85 Å [cuboctahedron]", "Pt3": "2 W at 2.73 Å, 8 Pt (2 at 2.73, 4 at 2.81 and 2 at 2.85 Å) and 2 Ag at 2.85 Å [cuboctahedron]", "Ag": "12 Pt (4 at 2.81 and 8 at 2.85 Å) [cuboctahedron]"}, "shortest_distances_of_other_pairs_Å": {"W–Ag": 3.9, "W–W": 3.98, "Ag–Ag": 3.98}, "lowest_mixture_of_other_formulas": [{"formula": "WPt4", "space_group": "I4/m", "share_of_atoms": 0.469, "formation_energy_eV_per_atom": -0.276, "structure_is_by_analogy": true}, {"formula": "WPt8", "space_group": "I4/mmm", "share_of_atoms": 0.281, "formation_energy_eV_per_atom": -0.208, "structure_is_from": "OQMD"}, {"formula": "PtAg", "space_group": "R-3m", "share_of_atoms": 0.25, "formation_energy_eV_per_atom": -0.082, "structure_is_from": "the Materials Project"}], "energy_above_that_mixture_meV_per_atom": 13}, "structure": {"cell": {"a": 3.98, "c": 7.797}, "sites": [["W", "1a", 0, 0, 0], ["Pt", "1c", 0.5, 0.5, 0], ["Pt", "1d", 0.5, 0.5, 0.5], ["Pt", "4i", 0, 0.5, 0.2388], ["Ag", "1b", 0, 0, 0.5]], "relaxed_in": "r²SCAN", "before_relaxation": {"source": "a calculated one from the Alexandria database", "space_group": "P4/mmm", "cell": {"a": 4.001, "c": 7.899}, "sites": [["W", "1a", 0, 0, 0], ["Pt", "1c", 0.5, 0.5, 0], ["Pt", "1d", 0.5, 0.5, 0.5], ["Pt", "4i", 0, 0.5, 0.2384], ["Ag", "1b", 0, 0, 0.5]]}}, "notes_on_the_results": {"notes": ["No lower state came from starting with parallel spins."]}, "run_times": {"relaxation_and_ground_state": ["The learned potential PET-MAD, first guess at the structure, which DFT may not use (8 atoms): 13 s on 4 vCPUs (AMD EPYC).", "Our DFT code, r²SCAN single point, 5 runs (8 atoms): from 4 s (294 k-points, light settings) to 14 s (810 k-points) on 4 vCPUs (AMD EPYC), summing to 44 s.", "Our DFT code, r²SCAN relaxation (8 atoms, 294 k-points, 4 steps): 7 s on 4 vCPUs (AMD EPYC).", "Our DFT code, r²SCAN single point with band energies (8 atoms, 384 k-points, bands at 186 k-points): 20 s on 4 vCPUs (AMD EPYC).", "Our DFT code, r²SCAN single point with density of states (8 atoms, 144 k-points, 1,152-point k-mesh for the density of states): 17 s on 4 vCPUs (AMD EPYC).", "Our DFT code, r²SCAN+SOC single point with density of states (8 atoms, 144 k-points, 1,152-point k-mesh for the density of states): 16 s on 16 vCPUs (AMD EPYC).", "Together these used 11 vCPU-minutes."]}}